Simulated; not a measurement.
{"formula": "V5As", "space_group": "Cmmm", "property": "plasma frequency and Fermi velocity", "method": {"name": "r²SCAN", "program": "The DFT code and BoltzTraP2 26.3.1", "known_error": "In our tests on 28 metals, its plasma frequencies missed the measured ones by 13% in the median and were mostly too high, most of all in the magnets Fe and FeSn, at 1.7 and 2.6 times the measured."}, "notes": ["BoltzTraP2 interpolated the bands from 1074 irreducible k-points. The sums over the Fermi surface are at 300 K, without spin–orbit coupling. The plasma frequency is Drude's, unscreened. All electrons are taken to have one mean free path λ, which isn't calculated. Correlations that make electrons heavier are left out.", "These are the figures of the magnetic order that is given, and can change much with that order."], "caution": "The crystal's structure or ground state is in some doubt; see the notes after the results.", "values": {"plasma_frequency_eV": 3.32, "rms_fermi_velocity_1e5_m_per_s": 3.25, "resistivity_times_mean_free_path_1e-16_ohm_m2": 15.2, "lowest_plasma_frequency_eV": 3.09, "highest_plasma_frequency_eV": 3.69, "resistivity_times_mean_free_path_along_best_axis_1e-16_ohm_m2": 12.1, "resistivity_times_mean_free_path_along_worst_axis_1e-16_ohm_m2": 18.4, "spin_polarisation_of_current_percent": 13}, "structure": {"cell": {"a": 4.095, "b": 12.174, "c": 3.199}, "sites": [["V", "2a", 0, 0, 0], ["V", "4i", 0, 0.3306, 0], ["V", "4j", 0, 0.1613, 0.5], ["As", "2c", 0.5, 0, 0.5]], "relaxed_in": "r²SCAN", "starting_structure": "a calculated one from the Alexandria database"}, "ground_state": {"method": "r²SCAN", "program": "dft", "energy_above_hull_meV_per_atom": 74, "magnetic_order": "ferromagnetic"}, "notes_on_the_results": {"notes": ["The plasma frequency is 3.69 eV along c, 3.15 along a and 3.09 along b, with a root mean square of 3.32.", "The resistivity times λ is 12.1 × 10⁻¹⁶ Ω m² along c, 16.5 along b and 18.4 along a, with a harmonic mean of 15.2.", "The mean plasma frequency is 2.49 eV for the majority spin and 2.19 eV for the minority spin, which add in squares. In these sums the two spins have 0.29 and 0.24 states per eV and atom, with root-mean-square velocities of 3.32 and 3.17 × 10⁵ m/s. With one relaxation time, the current's spin polarisation is 13%, in favour of the majority spin.", "The remaining notes are on the crystal's structure and ground state.", "DFT often gives a metal weak moments that the real one lacks, so this one's may not be real."]}, "run_times": {"this_property": ["r²SCAN single point with band energies, 5 runs (6 atoms, 1,080 k-points, spin-polarised): from 12 s (bands at 320 k-points) to 33 s (bands at 1,074 k-points) on 16 vCPUs, summing to 95 s.", "BoltzTraP2, band interpolation and Boltzmann transport, 3 runs (6 atoms, 12 bands): from 5 s (165 irreducible k-points) to 10 s (1,074 irreducible k-points) on 4 vCPUs (Intel Xeon), summing to 21 s.", "Together these used 27 vCPU-minutes."]}}